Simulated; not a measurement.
{"formula": "BaPt2", "space_group": "P6/mmm", "property": "relaxed structure and formation energy", "method": {"name": "r²SCAN", "program": "our DFT code", "known_error": "On alloys and other crystals with few anions or none in our tests, it missed measured formation enthalpies by 0.05 eV per atom and volumes by 1.5% on average. Its competing phases and elements may have used any of our builds. Put on one zero, their energies agreed within 0.13 meV per atom in nine of ten, but about one magnetic run in fifty ended in another state."}, "notes": ["A learned potential took the relaxation's first steps, and DFT finished it. No distortion of lower symmetry was looked for, except any that an order of spins or orbitals brings, so the crystal may be unstable against one.", "The hull is built from a list of measured and predicted phases of these elements, in the same method. Most of those were relaxed by a learned potential and then loosely by DFT, which in a few left the potential's cell as it was.", "In our tests the cohesive energies of 22 transition metals missed by 0.4 eV per atom on average, and a compound carries its elements' errors in proportion.", "The states at the Fermi level are averaged over about 0.1 eV.", "The formation energy is relative to bcc Ba and fcc Pt."], "structure": {"cell": {"a": 4.419, "c": 4.59}, "sites": [["Ba", "1a", 0, 0, 0], ["Pt", "2d", "1/3", "2/3", 0.5]], "relaxed_in": "r²SCAN", "before_relaxation": {"source": "a calculated one from the Alexandria database", "space_group": "P6/mmm", "cell": {"a": 4.462, "c": 4.628}, "sites": [["Ba", "1a", 0, 0, 0], ["Pt", "2d", "1/3", "2/3", 0.5]]}}, "values": {"formation_energy_eV_per_atom": -0.846, "energy_above_hull_meV_per_atom": 17, "cohesive_energy_eV_per_atom": 5.31, "band_gap_eV": 0.0, "states_at_fermi_level_per_eV_per_atom": 0.11, "unenhanced_sommerfeld_coefficient_mJ_per_K2_per_mol_of_atoms": 0.25, "density_g_per_cm3": 11.28, "volume_Å3_per_atom": 25.88, "magnetic_order": "none", "formation_energy_with_spin_orbit_eV_per_atom": -0.803, "band_gap_with_spin_orbit_eV": 0.0, "states_at_fermi_level_with_spin_orbit_per_eV_per_atom": null, "dimensions_of_bonding": 3, "is_polar": false, "nearest_neighbours_Å": {"Pt–Pt": 2.55, "Ba–Pt": 3.43}, "neighbours": {"Ba": "12 Pt at 3.43 Å", "Pt": "3 Pt at 2.55 Å and 6 Ba at 3.43 Å"}, "lowest_mixture_of_other_formulas": [{"formula": "Ba2Pt3", "space_group": "Cmce", "share_of_atoms": 0.556, "formation_energy_eV_per_atom": -0.903, "structure_is_from": "OQMD"}, {"formula": "BaPt3", "space_group": "R-3m", "share_of_atoms": 0.444, "formation_energy_eV_per_atom": -0.715, "structure_is_from": "Alexandria"}], "energy_above_that_mixture_meV_per_atom": -27}, "notes_on_the_results": {"notes": ["The values with spin–orbit coupling rest on a further run, with no atom moved. All the others leave it out. In our tests on six compounds, our DFT code and VASP differed by 0.01 eV per atom on average in the coupling's effect on the formation energy. The states vary steeply with energy near the Fermi level, so their average can be far from the density at that level itself.", "The crystal lies 17 meV per atom above another structure of this formula, one from the Materials Project in space group Fd-3m. That structure has a formation energy of −0.863 eV per atom and 21.2 Å³ per atom, and is listed with 6 atoms in its primitive cell. On its own mesh of k-points, that structure's gap is zero in r²SCAN. The Materials Project or the COD lists a sample in that space group.", "No lower state came from starting with parallel spins.", "Its electrons could fill whole bands, but these overlap the next by at least 0.70 eV.", "No value is given for the states at the Fermi level with spin–orbit coupling, since the states vary too steeply with energy there for an average to describe them."]}, "run_times": {"relaxation_and_ground_state": ["The learned potential PET-MAD, first guess at the structure, which DFT may not use (3 atoms): 12 s on 4 vCPUs (Intel Xeon).", "Our DFT code, r²SCAN single point, 4 runs (3 atoms): from 7 s (5×5×5 k-mesh, spin-polarised) to 11 s (8×8×8 k-mesh, spin-polarised, light settings) on 4 vCPUs (Intel Xeon), summing to 32 s.", "Our DFT code, r²SCAN relaxation (3 atoms, 648 k-points, 5 steps): 12 s on 4 vCPUs (Intel Xeon).", "Our DFT code, r²SCAN relaxation (3 atoms, 15×15×15 k-mesh, 3 steps): 7 s on 16 vCPUs (Intel Xeon).", "Our DFT code, r²SCAN single point with band energies (3 atoms, 9×9×9 k-mesh, bands at 228 k-points): 11 s on 4 vCPUs (Intel Xeon).", "Our DFT code, r²SCAN single point with density of states (3 atoms, 13×13×13 k-mesh): 14 s on 4 vCPUs (Intel Xeon).", "Our DFT code, r²SCAN+SOC single point with density of states (3 atoms, 13×13×13 k-mesh): 13 s on 16 vCPUs (Intel Xeon).", "Together these used 11 vCPU-minutes."]}}